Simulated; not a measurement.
{"formula": "MgRuP", "space_group": "P-62m", "property": "optical response and colour of a metal", "method": {"name": "r²SCAN", "program": "dft", "known_error": "In our tests on 21 metals, its reflectance near 633 nm missed the measured one by 4 percentage points in the median, but by 19 to 28 in copper, TiN and AuAl₂, and in an earlier test by 38 in VN."}, "notes": ["The spectrum is that of independent particles, without local fields or spin–orbit coupling. The free electrons' damping isn't calculated, but taken as 0.1 eV. The transitions between bands are smeared by 0.1 eV, and their lifetimes, which would smooth peaks and dips, are left out.", "A reflectance is a flat surface's at normal incidence, and the colour is that of its mirror reflection in daylight. They and ε are means over polarisations. The film is free-standing and has that mean ε, and the sunlight is AM1.5G. The sphere is far smaller than the wavelength, and a value for a range is a mean over photon energy. The dip is the lowest clear local minimum from 390 to 750 nm, and its place is only rough.", "The lowest plasmon is taken as the first energy at which ε₁ rises through zero with an ε₂ under 2, or under 5 if that zero is sharp. The strongest peak of energy loss can lie far higher. Over 8 eV ε₁ often grazes zero, so the plasmon can be many eV wide, and another zero could have counted. Its energy hasn't been tested against measurement."], "caution": "The crystal's structure or ground state is in some doubt; see the notes after the results.", "structure": {"cell": {"a": 6.53, "c": 3.447}, "sites": [["Mg", "3f", 0.4015, 0, 0], ["Ru", "3g", 0.7489, 0, 0.5], ["P", "1a", 0, 0, 0], ["P", "2d", "1/3", "2/3", 0.5]], "relaxed_in": "r²SCAN", "starting_structure": "a calculated one from the Alexandria database"}, "values": {"unscreened_plasma_energy_of_free_electrons_eV": 3.05, "least_unscreened_plasma_energy_over_polarisations_eV": 1.83, "polarisation_of_plasmon_and_onset": "along c", "lowest_plasmon_eV": 19.96, "interband_onset_eV": null, "reflectance_percent": {"450 nm": 38, "550 nm": 49, "633 nm": 43, "650 nm": 43}, "permittivity_at_633_nm": {"ε1": 6.7, "ε2": 15}, "dip_in_reflectance": {"wavelength_nm": 450, "reflectance_percent": 38}, "interband_ε2": {"0.5 eV": 47, "0.75 eV": 18, "1 eV": 18, "1.25 eV": 18, "1.5 eV": 18, "2 eV": 15, "3 eV": 12, "5 eV": 6.2}, "colour_CIELAB": {"L*": 74, "a*": -6, "b*": 8, "C*": 10}, "sunlight_absorbed_by_an_opaque_piece_percent": 48, "daylight_through_a_10_nm_film_percent": 28, "width_of_hyperbolic_range_eV": 0.19, "absorption_of_a_small_sphere_in_water_um2_per_um3": {"400 to 700 nm": 15, "700 to 1350 nm": 5.6}, "mean_interband_ε2_from_800_to_2500_nm": 20}, "ground_state": {"method": "r²SCAN", "program": "dft", "energy_above_hull_meV_per_atom": 43, "magnetic_order": "none"}, "notes_on_the_results": {"notes": ["The free electrons' plasma energy is 3.05 eV (1.8 across c and 4.6 along c). The plasmon is given for light polarised along c, where the crystal conducts best. That polarisation's ε₁ first rises through zero at 1.82 eV, but with an ε₂ of 7.2 that is too damped to count as a plasmon. The lowest zero that is sharp, or has little loss, is the plasmon at 19.96 eV.", "Up to 8 eV, the mean ε₂ of the transitions between bands has local peaks of 16 at 3.2 eV and 11 at 6.3 eV. For light polarised along c, the ε₂ of the transitions between bands is already over 1 at 0.3 eV, the lowest energy that is looked at, so no onset is given. A clear window, in which it stays under 1 just above the plasmon, is looked for only where the plasmon lies under 5 eV.", "At 633 nm, by axis, ε is 7.4 + 18i across c and 5.4 + 9.7i along c. Depending on the polarisation, it reflects 47% across c and 36% along c, a contrast of 11 points.", "Between 0.5 and 5 eV, a small sphere of it in water absorbs with its most prominent peak at 4.28 eV, where its cross-section for each volume is 53 μm² per μm³ and ε is −1.7 + 7.1i for the polarisation that absorbs most. The sphere's plasmon needs ε₁ near −3.5 and a small ε₂.", "From 1.10 eV to 1.29 eV the crystal is hyperbolic: ε₁ is negative for one polarisation and positive for another, and in both larger in size than ε₂. The loss matters least at 1.19 eV, where ε is 23 + 17i across c and −25 + 18i along c. Its lower end is set by the negative ε₁, and just beyond it ε is −26 + 26i along c. Its upper end is set by the positive ε₁, and just beyond it ε is 21 + 21i across c.", "The remaining notes are on the crystal's structure and ground state.", "The crystal lies 43 meV per atom above another structure of this formula, one from OQMD in space group Pnma."]}, "run_times": {"this_property": ["r²SCAN single point with independent-particle optics (9 atoms, 637 k-points, 102 bands, k·p interpolation between the k-points): 47 s on 4 vCPUs (AMD EPYC)."]}}